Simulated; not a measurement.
{"capacitor": "A film of polar (Pca2₁) Hf₀.₅Zr₀.₅O₂ (001), 8 cation planes thick, at the polar bulk's lattice, between Mo(110) electrodes, with Ru in place of the metal of the electrode's first plane at the top face", "model": "It's a periodic stack at 0 K, which starts as one domain with abrupt, coherent interfaces, though the search may move their outermost anions. One slab of the electrode joins the film's top to the next image's bottom, which shorts the capacitor. The cell's area is 79.2 Å², each plane has 6 of the film's cations, and the electrodes are strained onto it. The alloy is one ordered arrangement, with the same composition in every layer, so its gap can differ from a random alloy's. Unless a change is named, the film starts stoichiometric, with each face ending in half of a plane of O, one for each outermost cation. Polarisation is counted from the cubic fluorite's, with every O kept between its two planes of cations.", "method": "Plane-wave PAW DFT in VASP 6.6.1 at 520 eV, with 2 irreducible k-points, Gaussian smearing of 0.15 eV and no spin. For each face the learned potential PET-MAD proposed structures, from a basin-hopping search of the registry and the outermost atoms' places, at one orientation of the electrode. Where it found several low ones, they were ranked by three DFT steps each, in a film of 6 cation planes whose middle was held as in the bulk. The whole stack's atoms and its third cell vector were then relaxed in r²SCAN+rVV10, with PET-MAD proposing the steps. Every other method is a single point on that structure. A barrier is the distance from the Fermi level to the film's band edge, extrapolated to its outermost cations along the straight line of the electrostatic potential at its middle's atoms, whose slope is the field. In a polar (001) fluorite that line is fitted with a tail from each face, which falls to 31% a plane, so its field is the one that the middle would have without the faces' distortions. r²SCAN+rVV10's edges are those of a crystal that repeats the film's middle, on a Γ-centred mesh and without spin–orbit coupling. Each other method's edges are those, moved by its difference from r²SCAN+rVV10 in the bulk. r²SCAN+rVV10, PBEsol, LDA and RPBE, whose gaps are too small, are each self-consistent in the whole stack, as is TASK, whose gap is wider. The values with HSE06's edges keep r²SCAN+rVV10's potential and Fermi level in the stack. The polarisation is the Berry phase of the crystal that repeats the middle, and the displacement field adds the electrons' response to the film's field, by PBEsol's optical permittivity. A layer's offset is null where it lacks a fifth or more of the bulk's anions. A contact is a pair within 1.2 times the sum of its covalent radii, and isn't a bond where anions lie between two metals.", "known_errors": "These ideal interfaces miss our marks against measured ones, which are rough, oxidised and full of defects. Our 52 barriers with HSE06's edges are a mean of 0.6 eV (28%) off, counting three that we couldn't calculate as wholly wrong, and their changes between electrodes 0.47 eV (94%), with 71% of signs right. In GaN the Fermi level always came out too near the valence band, by up to 1.2 eV. In our own tests, HSE06 in the whole stack differed from its edges alone by a mean of 0.15 eV, and by up to 0.7 (25%). An electrode twice as thick moved two stacks' barriers by up to 0.07 eV (3%), and Quantum ESPRESSO matched VASP's PBEsol barriers to a mean of 0.01 eV (under 1%). The barriers' changes on switching also miss our mark. Eight are a mean of 0.7 eV (130%) from measured ones, which is worse than guessing no change. SrRuO₃'s screening length on BaTiO₃ is 2.1 and 3.4 times two measured ones. An electrode twice as thick moved two stacks' changes by 0.05 eV (14 and 10%). The four built-in voltages that we checked against measurements were a mean of 1.3 V (about 190%) off, and two had the wrong sign. These energies have no measured values to be checked against. Faces of nearly the same energy can have very different barriers, and the search can miss a lower one. Between HfO₂, Hf₀.₅Zr₀.₅O₂ and ZrO₂ on one electrode, beyond the usual shift between those films, 30% of the barriers differed by over 0.25 eV (14% of their mean), and the worst by 2.5 eV, which can reverse the change on switching. So such a difference may come from the face that was found, and not from the film or electrode.", "numerical_checks": {"polarised_upwards": "The relaxation took 11 DFT points, and left a largest force of 0.030 eV/Å. With the faces' tails fitted, r²SCAN+rVV10's voltage across the film, as the top's barrier less the bottom's, is 0.86 V, where a plain line gives 0.56. A single point with spin ended with no moment over 0.05 µB. A finer k-mesh moves PBEsol's barriers by up to 0.006 eV (0.2% of its gap), and the voltage across the film from 0.834 to 0.830 V (by 0%).", "polarised_downwards": "The relaxation took 8 DFT points, and left a largest force of 0.027 eV/Å. With the faces' tails fitted, r²SCAN+rVV10's voltage across the film, as the top's barrier less the bottom's, is 0.38 V, where a plain line gives 0.52. A single point with spin kept some moments, but changed the energy by under 0.005 eV a cell, which is too little to tell whether the stack is magnetic. A finer k-mesh moves PBEsol's barriers by up to 0.016 eV (0.4% of its gap), and the voltage across the film from 0.328 to 0.319 V (by 3%)."}, "the_film's_bulk": {"lattice": "stress-free", "atoms_in_its_cell": 12, "that_cell's_r²SCAN+rVV10_edges_A": [5.245, 5.035, 5.057], "angles_deg": [90.0, 90.0, 90.0], "gaps_eV": {"r²SCAN+rVV10": 4.59, "PBEsol": 4.03, "LDA": 3.97, "RPBE": 4.14, "TASK": 5.33, "HSE06": 5.75}, "the_polar_phase's_r²SCAN+rVV10_polarisation_across_the_film_uC_per_cm2": 54.7, "its_PBEsol_optical_permittivity": 5.22}, "the_electrodes": {"crystal": "bcc Mo", "face": "Mo(110)", "r²SCAN+rVV10_bulk_a_b_c_A": [3.14, 3.14, 3.14], "principal_strains_to_fit_the_film_percent": [2.6, 0.7], "atomic_planes": 5, "atoms_in_its_first_plane": {"Mo": 11}}, "on_switching": {"about": "Each polarity has its own lowest interfaces, so these include any change in their bonding or registry, which a real electrode may not follow. The effective screening length is ε₀ times the barrier's change over the displacement field's, and is negative where that bonding outweighs the imperfect screening.", "the_bottom_electrode": {"electron_barrier_with_the_polarisation_pointing_away_less_towards_it_eV": {"r²SCAN+rVV10": 0.24, "PBEsol": 0.2, "LDA": 0.2, "RPBE": 0.21, "TASK": 0.25, "the_methods_agree_in_sign": "yes", "PBEsol_on_a_finer_k-mesh": 0.18}, "r²SCAN+rVV10_effective_screening_length_A": 0.018}, "the_top_electrode": {"electron_barrier_with_the_polarisation_pointing_away_less_towards_it_eV": {"r²SCAN+rVV10": -0.71, "PBEsol": -0.7, "LDA": -0.66, "RPBE": -0.69, "TASK": -0.79, "the_methods_agree_in_sign": "yes", "PBEsol_on_a_finer_k-mesh": -0.7}, "r²SCAN+rVV10_effective_screening_length_A": -0.055}, "built-in_voltage_as_the_top's_electron_barrier_less_the_bottom's_interpolated_to_no_displacement_field_V": {"r²SCAN+rVV10": 0.59, "PBEsol": 0.55, "LDA": 0.57, "RPBE": 0.56, "TASK": 0.63, "the_methods_agree_in_sign": "yes"}, "mean_of_the_two_electron_barriers_upwards_less_downwards_eV": {"r²SCAN+rVV10": 0.48, "PBEsol": 0.45, "LDA": 0.43, "RPBE": 0.45, "TASK": 0.52, "the_methods_agree_in_sign": "yes"}, "energy_polarised_upwards_less_downwards_J_per_m2": {"r²SCAN+rVV10": -0.76, "PBEsol": -0.73, "LDA": -0.79, "RPBE": -0.57, "the_methods_agree_in_sign": "yes", "PBEsol_on_a_finer_k-mesh": -0.73}, "r²SCAN+rVV10_voltage_on_the_top_electrode_that_would_make_both_equally_stable_to_first_order_V": 0.67}, "what_the_change_does": {"about": "These are against the same capacitor with no change. The changed face was searched afresh, so they include any change in its reconstruction or registry, which can outweigh a small change's own effect.", "without_the_change": "It stays polar, with 98% of the bulk's polarisation across its middle.", "polarised_upwards": {"outcome": "It stays polar, with 114% of the bulk's polarisation across its middle.", "shift_of_the_top's_electron_barrier_eV": {"r²SCAN+rVV10": 1.1, "PBEsol": 1.03, "LDA": 1.03, "RPBE": 1.03, "TASK": 1.19, "the_methods_agree_in_sign": "yes"}}, "polarised_downwards": {"outcome": "It stays polar, with 93% of the bulk's polarisation across its middle.", "shift_of_the_top's_electron_barrier_eV": {"r²SCAN+rVV10": 0.3, "PBEsol": 0.26, "LDA": 0.3, "RPBE": 0.28, "TASK": 0.32, "the_methods_agree_in_sign": "yes"}}}, "polarised_upwards": {"outcome": "It stays polar, with 114% of the bulk's polarisation across its middle.", "between_the_outermost_cation_planes_A": 17.51, "barriers_at_the_bottom_and_top_eV": {"HSE06's edges on r²SCAN+rVV10's line-up": {"for_electrons": [2.15, 3.01], "for_holes": [3.64, 2.78]}, "r²SCAN+rVV10": {"for_electrons": [1.73, 2.59], "for_holes": [2.9, 2.04]}, "PBEsol": {"for_electrons": [1.46, 2.29], "for_holes": [2.61, 1.77]}, "LDA": {"for_electrons": [1.4, 2.23], "for_holes": [2.61, 1.78]}, "RPBE": {"for_electrons": [1.52, 2.36], "for_holes": [2.65, 1.82]}, "TASK": {"for_electrons": [2.06, 2.99], "for_holes": [3.31, 2.37]}, "PBEsol_on_a_finer_k-mesh": {"for_electrons": [1.46, 2.29], "for_holes": [2.6, 1.77]}}, "upward_field_in_the_film_MV_per_cm": {"r²SCAN+rVV10": 4.9, "PBEsol": 4.8, "LDA": 4.7, "RPBE": 4.8, "TASK": 5.3}, "r²SCAN+rVV10_in_the_middle": {"upward_polarisation_of_its_structure_at_no_field_uC_per_cm2": 62.5, "upward_displacement_field_uC_per_cm2": 64.8, "strain_across_the_film_percent": -0.4}, "r²SCAN+rVV10_cation_planes_from_the_bottom": {"height_A": [0.0, 2.5, 5.03, 7.56, 10.08, 12.59, 15.09, 17.51], "cations'_offset_above_their_layer's_anions_A": [null, 0.31, 0.32, 0.33, 0.33, 0.34, 0.35, null], "that_offset_in_the_bulk_A": [0.29, 0.29, 0.29, 0.29, 0.29, 0.29, 0.29, 0.29], "states_at_the_Fermi_level_per_eV_and_cation": [0.084, 0.0041, 0.00021, 1.8e-05, 4.6e-05, 0.00055, 0.0054, 0.12], "cations'_mean_Bader_charge_e": [2.46, 2.67, 2.67, 2.67, 2.67, 2.67, 2.67, 2.41]}, "r²SCAN+rVV10_interfaces": {"bottom": {"outermost_cations_to_the_electrode's_first_plane_A": 2.81, "that_plane's_buckling_A": 0.27, "outermost_non-metals'_heights_beyond_those_cations_A": {"O": [1.18, 1.22, 1.26, 1.37, 1.38, 1.5]}, "contacts_from_the_film_to_the_electrode": [{"pair": "O–Mo", "per_nm2": 18.9, "shortest_and_mean_A": [2.06, 2.18]}, {"pair": "Zr–Mo", "per_nm2": 12.6, "shortest_and_mean_A": [2.96, 3.38]}, {"pair": "Hf–Mo", "per_nm2": 12.6, "shortest_and_mean_A": [2.96, 3.43]}], "Bader_charge_of_the_electrode's_nearer_half_e_per_nm2": 3.3, "outermost_non-metals'_mean_Bader_charges_e": {"O": -1.24}, "search": "PET-MAD relaxed 192 structures, and DFT tried 4. In J/m² over the chosen one they had 0.00, 0.04, 0.14, 0.15 in r²SCAN+rVV10, roughly, and 0.00, 0.05, 0.10, 0.11 on PET-MAD."}, "top": {"outermost_cations_to_the_electrode's_first_plane_A": 2.44, "that_plane's_buckling_A": 0.37, "outermost_non-metals'_heights_beyond_those_cations_A": {"O": [0.11, 0.19, 0.22, 0.26, 0.35, 0.55]}, "contacts_from_the_film_to_the_electrode": [{"pair": "O–Ru", "per_nm2": 7.6, "shortest_and_mean_A": [2.13, 2.18]}, {"pair": "Zr–Ru", "per_nm2": 15.1, "shortest_and_mean_A": [2.67, 3.19]}, {"pair": "Hf–Ru", "per_nm2": 13.9, "shortest_and_mean_A": [2.69, 3.15]}], "Bader_charge_of_the_electrode's_nearer_half_e_per_nm2": -1.6, "outermost_non-metals'_mean_Bader_charges_e": {"O": -1.24}, "search": "PET-MAD relaxed 192 structures, and DFT tried 4. In J/m² over the chosen one they had 0.00, 0.03, 0.08, 0.06 in r²SCAN+rVV10, roughly, and 0.00, 0.03, 0.04, 0.06 on PET-MAD."}}, "r²SCAN+rVV10_structure": {"formula": "O96Hf24Zr24Ru11Mo44", "cell_A": [[5.245, 0.0, 0.0], [0.005, 15.105, 0.0], [-0.123, -3.658, 31.305]], "only_these_atoms_are_printed": "those from 0.7 Å inside the outermost cations' planes to 3.7 Å outside", "atoms_x_y_z_A": "Mo 3.43 13.18 -2.96; Mo 0.68 14.72 -2.96; Mo 2.13 6.35 -2.91; Mo 4.94 5.02 -2.87; Mo 3.91 10.63 -2.86; Mo 2.46 3.53 -2.76; Mo 0.99 11.90 -2.76; Mo 3.01 0.82 -2.74; Mo 1.57 9.34 -2.74; Mo 5.23 2.12 -2.70; Mo 4.40 7.68 -2.69; O 1.35 4.98 -1.50; O 3.41 9.19 -1.38; O 4.17 3.72 -1.37; O 0.74 13.49 -1.26; O 3.33 14.32 -1.22; O 0.68 8.35 -1.18; Hf 5.08 14.99 -0.05; Zr 2.45 12.72 -0.03; Zr 2.46 7.66 -0.02; Hf 5.09 10.00 -0.01; Zr 2.59 2.55 0.03; Hf 5.14 5.00 0.09; O 0.80 1.61 0.57; O 3.42 5.98 0.65; O 3.42 11.03 0.66; Hf 0.20 2.56 17.47; Hf 0.29 12.61 17.48; Hf 0.18 7.54 17.49; Zr 2.86 10.08 17.51; Zr 2.83 0.13 17.52; Zr 2.79 4.73 17.59; O 4.83 10.74 17.62; O 2.22 11.97 17.70; O 2.17 2.10 17.73; O 4.76 0.73 17.77; O 4.37 5.91 17.86; O 1.72 6.36 18.06; Ru 5.09 10.65 19.79; Ru 2.45 11.92 19.90; Ru 1.90 2.41 19.91; Ru 3.22 8.84 19.92; Ru 3.97 6.24 19.92; Ru 4.71 0.86 19.93; Ru 4.44 3.60 19.94; Ru 1.35 5.42 19.99; Ru 2.07 14.66 20.01; Ru 5.04 13.33 20.02; Ru 0.69 8.11 20.16"}}, "polarised_downwards": {"outcome": "It stays polar, with 93% of the bulk's polarisation across its middle.", "between_the_outermost_cation_planes_A": 17.66, "barriers_at_the_bottom_and_top_eV": {"HSE06's edges on r²SCAN+rVV10's line-up": {"for_electrons": [1.91, 2.3], "for_holes": [3.84, 3.45]}, "r²SCAN+rVV10": {"for_electrons": [1.49, 1.87], "for_holes": [3.1, 2.72]}, "PBEsol": {"for_electrons": [1.26, 1.59], "for_holes": [2.76, 2.43]}, "LDA": {"for_electrons": [1.2, 1.57], "for_holes": [2.77, 2.4]}, "RPBE": {"for_electrons": [1.32, 1.67], "for_holes": [2.82, 2.47]}, "TASK": {"for_electrons": [1.8, 2.2], "for_holes": [3.52, 3.12]}, "PBEsol_on_a_finer_k-mesh": {"for_electrons": [1.28, 1.6], "for_holes": [2.75, 2.43]}}, "upward_field_in_the_film_MV_per_cm": {"r²SCAN+rVV10": 2.2, "PBEsol": 1.9, "LDA": 2.1, "RPBE": 2.0, "TASK": 2.3}, "r²SCAN+rVV10_in_the_middle": {"upward_polarisation_of_its_structure_at_no_field_uC_per_cm2": -50.9, "upward_displacement_field_uC_per_cm2": -49.9, "strain_across_the_film_percent": 0.1}, "r²SCAN+rVV10_cation_planes_from_the_bottom": {"height_A": [0.0, 2.49, 5.02, 7.54, 10.08, 12.61, 15.15, 17.66], "cations'_offset_above_their_layer's_anions_A": [null, -0.27, -0.28, -0.27, -0.27, -0.27, -0.26, null], "that_offset_in_the_bulk_A": [-0.29, -0.29, -0.29, -0.29, -0.29, -0.29, -0.29, -0.29], "states_at_the_Fermi_level_per_eV_and_cation": [0.15, 0.0077, 0.0006, 4.4e-05, 2.2e-05, 0.00032, 0.0044, 0.068], "cations'_mean_Bader_charge_e": [2.28, 2.66, 2.67, 2.67, 2.67, 2.67, 2.67, 2.54]}, "r²SCAN+rVV10_interfaces": {"bottom": {"outermost_cations_to_the_electrode's_first_plane_A": 2.58, "that_plane's_buckling_A": 0.3, "outermost_non-metals'_heights_beyond_those_cations_A": {"O": [0.3, 0.39, 0.5, 0.85, 0.86, 1.09]}, "contacts_from_the_film_to_the_electrode": [{"pair": "O–Mo", "per_nm2": 11.4, "shortest_and_mean_A": [2.1, 2.17]}, {"pair": "Hf–Mo", "per_nm2": 13.9, "shortest_and_mean_A": [2.79, 3.29]}, {"pair": "Zr–Mo", "per_nm2": 13.9, "shortest_and_mean_A": [2.81, 3.19]}], "the_film_is_reconstructed_here": "Its atoms under the outermost cations lie up to 0.9 Å from the bulk's sites.", "Bader_charge_of_the_electrode's_nearer_half_e_per_nm2": 0.53, "outermost_non-metals'_mean_Bader_charges_e": {"O": -1.26}, "search": "PET-MAD relaxed 192 structures, and DFT tried 4. In J/m² over the chosen one they had 0.17, 0.00, 0.04, 0.03 in r²SCAN+rVV10, roughly, and -0.03, 0.00, 0.01, 0.01 on PET-MAD."}, "top": {"outermost_cations_to_the_electrode's_first_plane_A": 2.81, "that_plane's_buckling_A": 0.36, "outermost_non-metals'_heights_beyond_those_cations_A": {"O": [1.01, 1.17, 1.2, 1.21, 1.24, 1.3]}, "contacts_from_the_film_to_the_electrode": [{"pair": "O–Ru", "per_nm2": 13.9, "shortest_and_mean_A": [1.97, 2.09]}, {"pair": "Zr–Ru", "per_nm2": 10.1, "shortest_and_mean_A": [2.88, 3.26]}, {"pair": "Hf–Ru", "per_nm2": 10.1, "shortest_and_mean_A": [2.89, 3.32]}], "Bader_charge_of_the_electrode's_nearer_half_e_per_nm2": 1.61, "outermost_non-metals'_mean_Bader_charges_e": {"O": -1.17}, "search": "PET-MAD relaxed 192 structures, and DFT tried 4. In J/m² over the chosen one they had 0.00, 0.10, 0.13, 0.12 in r²SCAN+rVV10, roughly, and 0.00, 0.01, 0.05, 0.11 on PET-MAD."}}, "r²SCAN+rVV10_structure": {"formula": "O96Hf24Zr24Mo44Ru11", "cell_A": [[5.245, 0.0, 0.0], [0.005, 15.105, 0.0], [-2.019, -5.604, 31.61]], "only_these_atoms_are_printed": "those from 0.7 Å inside the outermost cations' planes to 3.7 Å outside", "atoms_x_y_z_A": "Mo 2.86 0.65 -2.74; Mo 0.02 2.03 -2.71; Mo 0.94 11.63 -2.61; Mo 1.27 8.88 -2.61; Mo 2.25 3.38 -2.59; Mo 1.60 6.17 -2.59; Mo 3.98 7.51 -2.58; Mo 3.85 10.28 -2.58; Mo 4.60 4.87 -2.50; Mo 0.56 14.36 -2.49; Mo 3.26 12.91 -2.44; O 4.09 1.17 -1.09; O 3.84 8.87 -0.86; O 3.66 3.74 -0.85; O 1.20 8.99 -0.50; O 0.68 14.38 -0.39; O 3.26 13.25 -0.30; Zr 2.53 10.39 -0.11; Zr 2.50 5.25 -0.10; Hf 5.21 7.52 -0.07; Hf 5.17 12.56 -0.02; Zr 2.57 0.02 0.05; Hf 5.06 2.58 0.25; O 1.95 4.15 16.96; O 1.83 9.20 17.01; O 4.51 13.56 17.09; Hf 0.20 5.23 17.60; Hf 0.07 10.24 17.62; Zr 2.80 7.46 17.62; Zr 2.93 2.48 17.69; Hf 0.26 0.17 17.70; Zr 2.73 12.47 17.72; O 4.26 6.45 18.67; O 2.02 0.98 18.83; O 3.71 10.82 18.86; O 4.67 1.73 18.87; O 1.63 6.20 18.90; O 1.10 11.52 18.96; Ru 2.51 14.70 20.27; Ru 3.71 9.36 20.38; Ru 4.68 3.21 20.41; Ru 0.56 12.95 20.41; Ru 1.56 4.85 20.43; Ru 1.60 7.61 20.45; Ru 2.01 2.24 20.53; Ru 3.23 12.09 20.53; Ru 5.02 0.46 20.54; Ru 1.02 10.17 20.57; Ru 4.26 6.48 20.64"}}, "notes_on_the_results": {"doubts": ["With the film polarised upwards, the top electrode's plane 1, counted from the film, slid over the next by 0.5 Å, out of its crystal's stacking."]}, "run_times": ["r²SCAN+rVV10 relaxation of the film's bulk crystal in VASP (12 atoms): 974 s on 32 vCPUs (AMD EPYC).", "r²SCAN+rVV10, PBEsol, LDA, RPBE, TASK band edges of the film's bulk crystal in VASP (12 atoms): 110 s on 32 vCPUs (AMD EPYC).", "HSE06 band edges of the film's bulk crystal in VASP (12 atoms): 2,856 s on 32 vCPUs (AMD EPYC).", "r²SCAN+rVV10 Berry phases and PBEsol optical permittivity of the film's bulk crystal in VASP (12 atoms): 1,084 s on 32 vCPUs (AMD EPYC).", "r²SCAN+rVV10 relaxation of an electrode's bulk crystal in VASP (2 atoms): 164 s on 16 vCPUs (AMD EPYC).", "search for an interface's structure with the learned potential PET-MAD, 4 runs (127 atoms): 583 to 1,125 s each on 32 vCPUs (AMD EPYC, Intel Xeon).", "first relaxation of a capacitor with the learned potential PET-MAD, 18 runs (163 to 199 atoms): 14 to 30 s each on 8 vCPUs (AMD EPYC, Intel Xeon).", "r²SCAN+rVV10 relaxation of a capacitor in VASP, with steps from PET-MAD, 19 runs (163 to 199 atoms): 1,521 to 6,226 s each on 32 vCPUs (AMD EPYC, Intel Xeon).", "r²SCAN+rVV10 single point of a capacitor in VASP, with Bader charges by critic2, 3 runs (199 atoms): 1,461 to 2,092 s each on 32 vCPUs (AMD EPYC, Intel Xeon).", "PBEsol, LDA, RPBE single points of a capacitor in VASP, 3 runs (199 atoms): 1,001 to 2,089 s each on 32 vCPUs (AMD EPYC, Intel Xeon).", "PBEsol single point of a capacitor in VASP, 3 runs (199 atoms): 1,332 to 1,849 s each on 32 vCPUs (AMD EPYC, Intel Xeon).", "r²SCAN+rVV10 single point of a capacitor with spin in VASP, 3 runs (199 atoms): 3,577 to 6,917 s each on 32 vCPUs (AMD EPYC, Intel Xeon).", "TASK single point of a capacitor in VASP, 3 runs (199 atoms): 1,437 to 3,344 s each on 32 vCPUs (AMD EPYC, Intel Xeon).", "r²SCAN+rVV10 band edges and Berry phase of a crystal that repeats the film's middle in VASP, 3 runs (12 atoms): 83 to 118 s each on 32 vCPUs (AMD EPYC, Intel Xeon)."]}